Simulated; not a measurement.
{"formula": "Sr2Bi2O7", "space_group": "Imma", "property": "point defect", "of": {"defect": "interstitial O"}, "method": {"name": "HSE06 supercell at one k-point, with the atoms held where r²SCAN left them after a search in PBEsol, and corrected for its size", "program": "VASP 6.6.1, with our DFT code for the band gap and the permittivities, and pydefect 0.10.1 for the correction"}, "notes": ["Charges from +2 to −2 were calculated, in a supercell of 88 atoms whose images lie 11.1 Å apart. There, at one mean-value k-point, away from Γ, VASP relaxed 16 defect structures with PBEsol, and then, with r²SCAN, the best at each charge that the defect held. A relaxation stops, often at its first step in the second functional, once it is predicted to gain under 4 meV more in the first or 8 meV in the second, and that gain is counted. One that runs out of steps may have up to 50 meV left. The size correction (after Kumagai and Oba) uses a static permittivity of 15 to 24 by axis.", "Each charge's spin was chosen at a k-point that splits degenerate levels, and in PBEsol unless another came close there, so a higher one may be the true one. Only its likeliest places were calculated, so a lower one may have been missed. Only the nearest neighbours are listed, so longer bonds may be left out."], "caution": "Some of these results are doubtful; see the notes after them.", "structure": {"cell": {"a": 7.814, "b": 10.811, "c": 7.892}, "sites": [["Sr", "4a", 0, 0, 0], ["Sr", "4c", 0.25, 0.25, 0.25], ["Bi", "4b", 0, 0, 0.5], ["Bi", "4d", 0.25, 0.25, 0.75], ["O", "4e", 0, 0.25, 0.8526], ["O", "8h", 0, 0.0949, 0.2747], ["O", "16j", 0.2115, 0.1185, 0.5599]], "relaxed_in": "r²SCAN", "starting_structure": "a guess, made by putting other elements into another crystal's structure, and relaxing or resizing it with learned potentials"}, "values": {"host_band_gap_eV": 1.67, "stable_charges": [2, 1, 0], "transition_levels": [{"charges": "+2/+1", "above_valence_band_eV": 0.37, "below_conduction_band_eV": 1.3}, {"charges": "+1/0", "above_valence_band_eV": 1.09, "below_conduction_band_eV": 0.58}]}, "ground_state": {"method": "r²SCAN", "program": "our DFT code", "energy_above_hull_meV_per_atom": 0, "magnetic_order": "none"}, "notes_on_the_results": {"notes": ["VASP then ran HSE06 on three of the defect's structures and on the perfect cell, with the atoms held. Those are the states that were stable in r²SCAN or might become so, and the hybrid hasn't tested any other charge. The valence-band top is the perfect cell's highest level, moved by r²SCAN's step from its k-point to the true top, and the gap of 1.7 eV is HSE06's by our DFT code. These values leave out spin–orbit coupling, which widens the ground state's gap by 0.04 eV.", "As the Fermi level rises through the gap, the defect's charge goes from +2 to +1, then 0. (+2/+1) lies 0.37 eV above the valence-band top and 1.30 eV below the conduction-band bottom. (+1/0) lies 1.09 eV above the valence-band top and 0.58 eV below the conduction-band bottom. No negative state was found to be stable in the gap.", "Counting from the valence-band top, the study from r²SCAN's energies, in the same gap, has (+2/+1) at 0.29 eV; (+1/0) at 1.03 eV.", "At a charge of 0, it has 1 O at 1.47 Å. At a charge of +1, with one unpaired electron and 90% of the atoms' spin on two O, it has 1 O at 1.33 Å. At a charge of +2, it has 2 O at 1.49 Å.", "At a charge of +2, HSE06 leaves a force of 1.7 eV/Å, net of any in the perfect cell, on an atom, so that state might gain up to some tenths of an eV by relaxing.", "In the study in r²SCAN, the last hole at a charge of +2 is bound hardly more deeply, if at all, than one that traps itself in the perfect crystal, which gains 0.34 eV with its self-interaction avoided. So it may belong or pass to the host, and that charge may not be stable.", "The remaining notes are on the crystal's structure and ground state.", "At its size, the gap in r²SCAN is typically 20 to 40% too narrow, by our tests, and can be under half the real one."], "on_the_method": {"known_error": "This sort of defect wasn't checked systematically, but donors' levels deeper than 0.1 eV were 0.3 eV from measured ones on average, and anion vacancies' 0.5 eV."}}, "run_times": {"this_property": ["Our DFT code, r²SCAN single point (22 atoms, 3×3×3 k-mesh): 12 s on 4 vCPUs (AMD EPYC).", "Our DFT code, HSE06 single point with band energies (22 atoms, 48 k-points, bands at 3 k-points): 16 min on 16 vCPUs (AMD EPYC).", "Our DFT code, r²SCAN single point with band energies (22 atoms, 4×4×4 k-mesh, bands at 4 k-points): 23 s on 4 vCPUs (AMD EPYC).", "Our DFT code, r²SCAN DFPT Γ-point phonons, permittivity and Born charges with their ground state (22 atoms, 4×4×4 k-mesh, further k-points of its own for the field's response): 2.1 min on 16 vCPUs (AMD EPYC).", "pydefect, finite-size charge corrections, 17 runs: 2 to 4 s each on 4 vCPUs (AMD EPYC), summing to 64 s.", "Its runs, timed or not, include those on the perfect crystal, and the semilocal search for the defect's structures."]}}